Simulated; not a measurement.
{"material": "amorphous SiO₂/largely crystalline HfO₂ with an oxide layer of 75% Tb and 25% Ti", "family": "dipole layers between amorphous silica and largely crystalline hafnia", "design": {"dopant": "Ti", "codopant": "Tb", "share": 75}, "added_cations_1e14_per_cm2": {"Tb": 5.44, "Ti": 1.81}, "method": "Learned potentials made this structure. NEP89 quenched the two films, and PET-MAD relaxed them, and then, with every mass set to 25 u, melted the middle of the stack at 5000 K, held it at 3200 K for 4.5 ps, cooled it to 1400 K in 9 ps and then to 100 K, and relaxed it. r²SCAN in our DFT code at 500 eV (PAW, Γ point, dipole correction) then relaxed it for up to 12 steps, towards 0.12 eV/Å. Atoms tagged 0 stayed where the potentials put them, and those tagged 2 moved as one body. The undoped stacks' and crystalline oxides' values were calculated beforehand in our DFT code, with the same PAW files. A threshold shift is the vacuum step of a blank, which is the same stack with a layer of HfO₂, less this stack's. The learned potential is poor for open 4f shells, so it melted Y in place of Tb, and only the DFT relaxation tells the two apart. There Tb is trivalent, with its 4f electrons held in the core, so their levels are left out of the gap.", "check_against_measurements": "This method missed its check: for six elements, differences between mean shifts were 0.32 V off, where 0.25 was allowed and predicting no change gives 0.44. That supports a large change's direction, and not its size. The other quantities are unchecked. No measured shift was compared for Tb. Measured with Ti alone, in other stacks: about +0.25 V for 1 nm of its oxide (Maeng et al., Applied Physics Letters 96, 082905, 2010).", "limits": "There is no silicon channel, gate metal or fixed charge, and the layer was put at the interface by hand. The potentials have no explicit long-range electrostatics. PET-MAD's energies favour large dipoles more than r²SCAN's do, so it probably exaggerates differences between layers. The slab's free faces can set its gap. The melt's height is fixed by an assumed volume for each oxide, which the added thickness mostly repeats.", "note": "This is one small glass. Its step scatters from glass to glass by 0.6 to 1.2 V, depending on the layer, so only the mean of many is a prediction. A state's shares are as our DFT code divides it among the atoms, and another division would give other shares.", "caution": "Some of these results are doubtful; see the notes after them.", "zero_of_the_shifts": "The blank only adds HfO₂ to HfO₂, which should shift nothing, yet its vacuum step lies 0.26 ± 0.05 V from that of the stack with no layer, for an unknown cause. So the zero of these shifts is unsure by about that much, and those from the blank were mostly more negative than the measured ones. This layer's mean shift is negative from the blank and positive from the stack with no layer, so the calculation doesn't show which way it moves a threshold.", "threshold_shift_of_all_cells_V": {"mean": -0.257, "standard_error": 0.068, "cells": 128, "mean_from_the_stack_with_no_layer": 0.008}, "r2SCAN": {"vacuum_step_hafnia_less_silica_eV": -2.386, "slab_gap_eV": 2.287, "highest_filled_state_shares": {"Si": 0.04, "O": 0.96, "Hf": 0.0, "Tb": 0.0, "Ti": 0.0}, "lowest_empty_state_shares": {"Si": 0.01, "O": 0.2, "Hf": 0.03, "Tb": 0.01, "Ti": 0.75}, "threshold_shift_V": 1.765, "largest_force_left_eV_per_angstrom": 0.612, "dopants": {"Tb": {"effective_coordination_number": 5.62, "oxygen_bond_angstrom": 2.304, "share_of_its_oxygens_on_Si": 0.53, "share_of_its_oxygens_on_Hf": 0.53}, "Ti": {"effective_coordination_number": 5.72, "oxygen_bond_angstrom": 1.941, "share_of_its_oxygens_on_Si": 0.33, "share_of_its_oxygens_on_Hf": 0.67}}, "Si_O_Si_bridges": 40, "oxygens_on_one_Si": 16, "O_O_bonds": 0}, "structure_from_the_learned_potentials": {"cell_angstrom": [10.5, 10.5, 29.0], "elements": "Si O O Si Si O O O O Si O O O Si O Si O Si O O O O Si O Si Si Si Si O O Si O O O Si Si Si Si O O O O Si O O O Si O O O O O O O O Si O O O O O O O O O Si O Si O Si O Si O O O Hf O O Hf O Hf Hf Hf O O Hf Hf O Hf O O O Hf O Hf O O O O O Hf Hf O O Hf O Hf O O O O O O Hf Hf O O Hf O O O O O Hf O Hf O O O Hf O Hf O O O Hf Hf O O Hf O O O O Tb O O O Tb Tb O O O Ti O O Ti O Tb O Tb O Tb O O", "tags": "011110101110101011011100011100110011010010000101001111111101111000100001212211212121211222211211112122212211112111122122121122222212211212112121111111111111111111111", "positions_angstrom": [[6.169, 8.598, 8.419], [8.508, 9.853, 12.027], [9.712, 3.108, 9.721], [9.068, 0.809, 11.555], [6.292, 4.841, 11.058], [3.147, 6.063, 6.66], [2.105, 8.616, 16.423], [7.966, 6.501, 5.917], [5.312, 8.271, 9.748], [8.349, 9.486, 13.577], [8.081, 7.27, 10.773], [3.481, 0.656, 8.08], [6.6, 4.343, 12.589], [1.668, 5.991, 7.35], [5.796, 6.401, 11.505], [1.436, 3.488, 6.051], [5.157, 8.305, 14.7], [3.092, 3.843, 13.073], [7.749, 8.847, 8.611], [4.097, 5.706, 17.91], [4.945, 1.382, 10.086], [8.236, 7.933, 13.999], [9.06, 3.06, 6.397], [9.16, 4.525, 7.041], [2.323, 1.757, 8.268], [9.248, 4.409, 10.552], [2.771, 6.694, 12.484], [0.762, 6.803, 10.055], [2.502, 4.258, 5.038], [5.231, 5.897, 5.26], [8.766, 7.796, 9.461], [7.66, 4.644, 10.219], [0.892, 1.212, 8.789], [1.892, 6.64, 8.83], [5.187, 7.939, 11.288], [10.433, 1.13, 14.022], [6.396, 6.218, 6.404], [5.445, 9.702, 13.913], [6.425, 4.864, 7.341], [9.197, 1.808, 7.43], [7.17, 5.257, 18.52], [5.918, 7.503, 7.26], [6.14, 3.351, 6.764], [2.119, 2.193, 6.715], [5.834, 2.175, 7.834], [2.939, 2.869, 9.3], [3.899, 4.96, 5.687], [5.745, 9.041, 12.37], [10.445, 3.09, 5.456], [4.702, 3.563, 6.015], [2.368, 6.859, 14.024], [3.404, 2.728, 11.905], [10.361, 5.466, 10.109], [9.522, 10.283, 14.354], [1.344, 6.704, 11.635], [4.101, 2.75, 10.447], [5.108, 4.037, 10.334], [9.15, 0.684, 9.949], [7.493, 2.953, 5.882], [3.543, 5.266, 12.359], [3.639, 7.817, 11.73], [10.384, 8.153, 9.869], [1.209, 1.038, 14.954], [9.209, 6.753, 8.248], [0.376, 6.528, 6.43], [5.028, 0.92, 8.498], [8.035, 1.966, 12.105], [9.854, 1.72, 8.912], [5.696, 10.062, 7.998], [9.309, 6.097, 6.8], [1.32, 4.409, 7.411], [0.986, 7.445, 16.564], [7.445, 9.982, 22.144], [8.926, 9.568, 16.659], [2.192, 2.246, 23.91], [5.696, 3.618, 22.435], [6.392, 6.129, 15.789], [5.554, 3.604, 17.15], [3.947, 6.201, 23.537], [3.008, 2.629, 16.753], [2.195, 3.616, 22.437], [5.592, 9.93, 18.418], [9.195, 8.868, 22.437], [8.15, 2.858, 17.869], [5.698, 5.056, 23.961], [7.508, 1.87, 19.785], [0.567, 7.232, 19.91], [7.444, 7.456, 21.953], [0.447, 6.203, 23.537], [0.442, 7.455, 21.953], [9.195, 7.498, 23.91], [5.668, 8.55, 20.241], [4.774, 2.218, 15.622], [5.697, 10.306, 23.96], [2.433, 4.367, 17.815], [3.616, 3.643, 19.27], [0.357, 0.494, 18.244], [9.307, 8.544, 20.298], [2.192, 7.496, 23.912], [9.289, 6.051, 19.875], [2.194, 8.867, 22.439], [7.447, 6.203, 23.536], [3.94, 7.455, 21.954], [5.897, 3.283, 20.173], [0.446, 0.954, 23.535], [0.445, 9.981, 22.147], [0.298, 1.866, 19.803], [5.442, 6.017, 20.106], [3.779, 0.385, 18.42], [0.094, 7.804, 17.952], [0.442, 2.204, 21.951], [2.125, 1.496, 20.268], [9.383, 4.308, 12.201], [9.26, 4.483, 18.636], [7.285, 7.004, 19.871], [9.195, 10.306, 23.961], [3.939, 2.204, 21.951], [7.306, 4.406, 16.302], [0.447, 4.732, 22.148], [2.196, 10.305, 23.961], [0.648, 3.578, 18.562], [5.693, 2.248, 23.906], [2.2, 8.459, 20.276], [3.864, 7.278, 19.663], [2.198, 5.055, 23.962], [3.946, 0.954, 23.535], [9.193, 2.248, 23.906], [3.946, 4.731, 22.147], [5.693, 7.497, 23.909], [9.196, 3.618, 22.435], [8.35, 4.97, 14.431], [7.446, 0.954, 23.534], [3.945, 9.98, 22.147], [7.491, 8.173, 18.3], [9.092, 5.318, 16.857], [5.695, 8.868, 22.436], [4.016, 1.777, 19.873], [7.441, 2.207, 21.95], [5.773, 0.74, 20.029], [9.222, 9.717, 18.64], [9.197, 5.056, 23.961], [9.178, 0.721, 20.178], [7.446, 4.733, 22.145], [4.096, 3.537, 14.308], [3.902, 7.173, 16.07], [4.432, 8.269, 17.972], [7.013, 10.206, 14.26], [1.822, 6.017, 16.696], [0.204, 5.628, 13.715], [2.037, 0.391, 16.828], [4.558, 0.496, 14.298], [7.554, 0.339, 18.375], [10.43, 7.205, 15.38], [5.389, 4.564, 18.814], [5.748, 0.635, 16.677], [10.472, 1.129, 12.375], [8.113, 3.315, 13.365], [9.136, 3.263, 20.316], [8.432, 7.489, 16.309], [1.56, 4.039, 13.534], [7.892, 0.94, 16.13], [9.36, 2.309, 14.514], [6.754, 6.398, 13.607], [6.828, 2.798, 15.04], [2.051, 5.965, 19.48]]}, "structure_after_r2SCAN": {"cell_angstrom": [10.5, 10.5, 29.0], "elements": "Si O O Si Si O O O O Si O O O Si O Si O Si O O O O Si O Si Si Si Si O O Si O O O Si Si Si Si O O O O Si O O O Si O O O O O O O O Si O O O O O O O O O Si O Si O Si O Si O O O Hf O O Hf O Hf Hf Hf O O Hf Hf O Hf O O O Hf O Hf O O O O O Hf Hf O O Hf O Hf O O O O O O Hf Hf O O Hf O O O O O Hf O Hf O O O Hf O Hf O O O Hf Hf O O Hf O O O O Tb O O O Tb Tb O O O Ti O O Ti O Tb O Tb O Tb O O", "tags": "011110101110101011011100011100110011010010000101001111111101111000100001212211212121211222211211112122212211112111122122121122222212211212112121111111111111111111111", "positions_angstrom": [[6.169, 8.598, 8.419], [8.627, 9.765, 11.925], [9.729, 3.078, 9.718], [9.154, 0.711, 11.429], [6.295, 4.757, 10.861], [3.147, 6.063, 6.66], [2.33, 8.201, 16.208], [7.966, 6.501, 5.917], [5.251, 8.244, 9.682], [8.427, 9.534, 13.483], [8.047, 7.222, 10.802], [3.481, 0.656, 8.08], [6.644, 4.263, 12.383], [1.668, 5.991, 7.35], [5.728, 6.27, 11.315], [1.436, 3.488, 6.051], [5.326, 8.197, 14.659], [3.259, 3.667, 12.979], [7.749, 8.847, 8.611], [4.262, 5.367, 17.844], [5.0, 1.292, 10.08], [8.437, 7.99, 13.906], [9.06, 3.06, 6.397], [9.16, 4.525, 7.041], [2.323, 1.757, 8.268], [9.252, 4.425, 10.431], [2.777, 6.493, 12.395], [0.774, 6.78, 10.071], [2.502, 4.258, 5.038], [5.231, 5.897, 5.26], [8.752, 7.77, 9.476], [7.676, 4.639, 10.031], [0.892, 1.212, 8.789], [1.892, 6.64, 8.83], [5.097, 7.8, 11.176], [10.556, 1.25, 13.813], [6.396, 6.218, 6.404], [5.491, 9.533, 13.799], [6.425, 4.864, 7.341], [9.197, 1.808, 7.43], [7.404, 4.734, 18.164], [5.918, 7.503, 7.26], [6.14, 3.351, 6.764], [2.119, 2.193, 6.715], [5.834, 2.175, 7.834], [2.94, 2.828, 9.335], [3.899, 4.96, 5.687], [5.75, 8.825, 12.282], [10.445, 3.09, 5.456], [4.702, 3.563, 6.015], [2.783, 6.581, 13.969], [3.638, 2.506, 11.906], [10.381, 5.449, 10.006], [9.42, 10.579, 14.219], [1.32, 6.608, 11.645], [4.156, 2.652, 10.402], [5.134, 3.933, 10.162], [9.142, 0.613, 9.84], [7.493, 2.953, 5.882], [3.423, 5.028, 12.075], [3.573, 7.662, 11.612], [10.351, 8.114, 9.924], [1.236, 0.884, 14.779], [9.209, 6.753, 8.248], [0.376, 6.528, 6.43], [5.028, 0.92, 8.498], [8.084, 1.827, 11.991], [9.854, 1.72, 8.912], [5.696, 10.062, 7.998], [9.309, 6.097, 6.8], [1.32, 4.409, 7.411], [1.253, 7.008, 16.315], [7.681, 9.196, 21.902], [9.221, 9.249, 16.42], [2.428, 1.46, 23.668], [5.932, 2.832, 22.192], [6.472, 5.987, 15.518], [5.714, 3.346, 16.784], [4.183, 5.415, 23.295], [3.165, 2.159, 16.451], [2.431, 2.83, 22.194], [5.64, 9.576, 18.162], [9.431, 8.082, 22.195], [8.289, 2.204, 17.745], [5.934, 4.27, 23.718], [7.711, 1.221, 19.582], [0.751, 6.564, 19.644], [7.68, 6.67, 21.711], [0.683, 5.417, 23.295], [0.678, 6.669, 21.71], [9.431, 6.711, 23.668], [5.924, 7.968, 19.99], [4.852, 2.003, 15.381], [5.933, 9.52, 23.718], [2.507, 3.933, 17.612], [3.975, 3.154, 18.748], [0.712, -0.078, 18.137], [9.515, 7.857, 20.062], [2.428, 6.71, 23.67], [9.498, 5.365, 19.57], [2.43, 8.081, 22.196], [7.683, 5.417, 23.294], [4.176, 6.669, 21.712], [6.084, 2.696, 19.933], [0.681, 0.167, 23.292], [0.681, 9.194, 21.904], [0.525, 1.364, 19.555], [5.784, 5.455, 19.875], [3.805, 0.001, 18.331], [0.34, 7.307, 17.708], [0.677, 1.418, 21.708], [2.345, 1.956, 20.124], [9.359, 4.278, 12.051], [9.422, 3.837, 18.268], [7.654, 6.406, 19.572], [9.431, 9.52, 23.718], [4.175, 1.418, 21.709], [7.368, 4.276, 15.959], [0.683, 3.946, 21.905], [2.432, 9.519, 23.719], [0.744, 2.878, 18.058], [5.929, 1.462, 23.664], [2.46, 7.678, 20.016], [4.27, 6.812, 19.418], [2.434, 4.269, 23.72], [4.182, 0.168, 23.293], [9.428, 1.462, 23.664], [4.182, 3.945, 21.905], [5.929, 6.711, 23.666], [9.432, 2.832, 22.192], [8.342, 4.961, 14.208], [7.682, 0.168, 23.291], [4.181, 9.194, 21.905], [7.919, 7.562, 18.027], [9.324, 4.76, 16.51], [5.931, 8.082, 22.194], [4.249, 1.422, 19.652], [7.677, 1.421, 21.708], [5.907, 0.209, 19.836], [9.465, 9.152, 18.417], [9.432, 4.27, 23.718], [9.408, 0.107, 19.913], [7.682, 3.947, 21.902], [4.328, 3.534, 14.199], [4.19, 6.714, 15.791], [4.65, 7.885, 17.734], [7.019, 10.133, 14.086], [2.039, 5.556, 16.451], [0.168, 4.893, 13.835], [2.204, -0.024, 16.481], [4.547, 0.293, 14.167], [7.676, -0.329, 18.199], [10.69, 6.784, 15.13], [5.586, 4.101, 18.565], [5.802, 0.399, 16.573], [10.573, 1.065, 12.182], [8.066, 3.198, 13.149], [9.394, 2.634, 20.052], [8.714, 7.152, 15.991], [1.766, 3.57, 13.523], [7.954, 0.626, 16.112], [9.73, 2.64, 14.131], [7.034, 6.476, 13.188], [7.107, 2.565, 14.77], [1.907, 5.067, 19.193]]}, "notes_on_the_results": {"known_limit": "Where our DFT code holds a lanthanide's 4f shell in the core, it uses pslibrary's PAW files with an added f projector. That projector was set by agreement with VASP, so a repeat in VASP isn't wholly independent. "}, "run_times": ["melt and quench of 2 cells with the learned potential PET-MAD, 64 runs (165 atoms): 2,053 to 5,616 s each on 4 vCPUs (AMD EPYC, Intel Xeon).", "r²SCAN relaxation in our DFT code, 128 runs (165 atoms): 130 to 933 s each on 16 vCPUs (AMD EPYC, Intel Xeon).", "HSE06 single point in our DFT code, 4 runs (165 atoms): 661 to 766 s each on 16 vCPUs (AMD EPYC)."]}